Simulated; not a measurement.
{"series": "Capture at the (+3/+2) level of Si_Al in α-Al₂O₃, alone and with a neighbouring defect", "what_changes": "the neighbour", "about": "These values are gathered from the members' own records, and the series may have further members that aren't given here. A pair of members is compared in the methods that have both. The methods disagree on it if two put it in opposite orders, each by more than any stated margin, and it's otherwise too close to tell if one is within that margin. Signs are counted likewise. A percentage is null where the mean size is within the margin. Agreement between methods doesn't show that they're right.", "quantities": [{"quantity": "the level above the valence band, in eV", "methods_and_checks": ["DFT, in supercells of 120 to 224 sites, with the screened hybrid HSE06, r²SCAN with 1/ε∞ of exact exchange (DD-r²SCAN), the middle-range hybrid HISS and plain r²SCAN. Each has its own band edges and its own curves, along the line between the two charges' minima. A small v is a vacancy. HSE06's levels passed their lab check, missing 55 measured ones, mostly in Si, Ge and GaN, by 0.13 eV on average (10% of the gap), while HISS's and r²SCAN's failed it. HSE06's differences within a host missed by 0.14 eV, nearly their own mean size, its only three in oxides were about 0.4 eV too shallow, and no gate oxide or silicon nitride was checked."], "members": [{"member": "Si_Al–v_Al", "note": "Its own record has further notes. It's outside the gap in r²SCAN. The search for starts, in HSE06 or r²SCAN, met a state well under its own lowest Si_Al–v_Al(+3), at this charge or another, in which the host had rearranged further or another defect had formed. That state wasn't taken as a start. The search for starts, in HSE06 or r²SCAN, met a state well under its own lowest Si_Al–v_Al(+2), at this charge or another, in which the host had rearranged further or another defect had formed. That state wasn't taken as a start.", "DD-r²SCAN": 1.24, "HISS": 0.76, "r²SCAN": -0.51}, {"member": "Si_Al–v_O", "note": "Its own record has further notes.", "DD-r²SCAN": 4.19, "HISS": 3.85, "r²SCAN": 2.25}, {"member": "C_O–Si_Al", "note": "Its own record has further notes.", "DD-r²SCAN": 3.09, "HISS": 2.79, "r²SCAN": 1.23}, {"member": "N_O–Si_Al", "note": "Its own record has further notes. It's outside the gap in r²SCAN.", "DD-r²SCAN": 1.79, "HISS": 1.32, "r²SCAN": -0.11}, {"member": "La_Al–Si_Al", "note": "Its own record has further notes. It's outside the gap in r²SCAN.", "DD-r²SCAN": 1.12, "HISS": 0.57, "r²SCAN": -0.48}]}, {"quantity": "the mean of the two charges' relaxation energies, in eV", "methods_and_checks": ["DFT, in supercells of 120 to 224 sites, with the screened hybrid HSE06, r²SCAN with 1/ε∞ of exact exchange (DD-r²SCAN), the middle-range hybrid HISS and plain r²SCAN. Each has its own band edges and its own curves, along the line between the two charges' minima. A small v is a vacancy. These missed their lab check: 20 in HSE06, mostly in GaN, were too large by 0.17 eV on average (53% of their mean), as an offset and not a factor, though changes within a host were good to 28%."], "members": [{"member": "Si_Al–v_Al", "note": "Its own record has further notes. HSE06's and r²SCAN's rest on an extended curve.", "DD-r²SCAN": 1.74, "HISS": 1.75, "r²SCAN": 0.72}, {"member": "Si_Al–v_O", "note": "Its own record has further notes.", "DD-r²SCAN": 1.65, "HISS": 1.67, "r²SCAN": 1.55}, {"member": "C_O–Si_Al", "note": "Its own record has further notes.", "DD-r²SCAN": 3.58, "HISS": 3.64, "r²SCAN": 3.11}, {"member": "N_O–Si_Al", "note": "Its own record has further notes. r²SCAN's rests on an extended curve.", "DD-r²SCAN": 1.86, "HISS": 1.86, "r²SCAN": 1.53}, {"member": "La_Al–Si_Al", "note": "Its own record has further notes. HSE06's and r²SCAN's rest on an extended curve.", "DD-r²SCAN": 1.7, "HISS": 1.67, "r²SCAN": 0.58}]}, {"quantity": "the classical barrier to capturing an electron, in eV, where the level is in the gap and the curves give one under 2.5", "methods_and_checks": ["DFT, in supercells of 120 to 224 sites, with the screened hybrid HSE06, r²SCAN with 1/ε∞ of exact exchange (DD-r²SCAN), the middle-range hybrid HISS and plain r²SCAN. Each has its own band edges and its own curves, along the line between the two charges' minima. A small v is a vacancy. These missed their lab check: half of 16 in HSE06 were 0.12 to 2.3 eV where the measured activation energy is under 0.09, so a high one doesn't show that the real capture is slow."], "members": [{"member": "Si_Al–v_Al", "note": "Its own record has further notes. HSE06's is not found, as the level stops moving. In HSE06 the carrier moves to other atoms on the way to the conduction band, and the curves follow it."}, {"member": "Si_Al–v_O", "note": "Its own record has further notes. r²SCAN's rests on an extended curve."}, {"member": "C_O–Si_Al", "note": "Its own record has further notes. HSE06's is 0.1 to 0.4, by where the extension begins. r²SCAN's rests on an extended curve. In HSE06 the range of the electron's barrier includes an extension from a point at which two orbitals seem to mix, which tends to be too high."}, {"member": "N_O–Si_Al", "note": "Its own record has further notes. HSE06's is over 2.5."}, {"member": "La_Al–Si_Al", "note": "Its own record has further notes. HSE06's is over 2.5."}]}, {"quantity": "the classical barrier to capturing a hole, in eV, where the level is in the gap and the curves give one under 2.5", "methods_and_checks": ["DFT, in supercells of 120 to 224 sites, with the screened hybrid HSE06, r²SCAN with 1/ε∞ of exact exchange (DD-r²SCAN), the middle-range hybrid HISS and plain r²SCAN. Each has its own band edges and its own curves, along the line between the two charges' minima. A small v is a vacancy. These missed their lab check: half of 16 in HSE06 were 0.12 to 2.3 eV where the measured activation energy is under 0.09, so a high one doesn't show that the real capture is slow."], "members": [{"member": "Si_Al–v_Al", "note": "Its own record has further notes. HSE06's and DD-r²SCAN's rest on an extended curve.", "DD-r²SCAN": 0.05}, {"member": "Si_Al–v_O", "note": "Its own record has further notes.", "r²SCAN": 0.09}, {"member": "C_O–Si_Al", "note": "Its own record has further notes.", "HISS": 0.09}, {"member": "N_O–Si_Al", "note": "Its own record has further notes.", "DD-r²SCAN": 0.0, "HISS": 0.04}, {"member": "La_Al–Si_Al", "note": "Its own record has further notes. HSE06's and DD-r²SCAN's rest on an extended curve.", "DD-r²SCAN": 0.05}]}]}